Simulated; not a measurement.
{"formula": "In3HfF7", "space_group": "Cm", "property": "effective masses", "method": {"name": "r²SCAN without spin–orbit coupling or phonons, as the bare bands' conductivity masses, averaged over each edge's carriers at 300 K", "program": "The DFT code and BoltzTraP2 26.3.1", "known_error": "In our tests against HSE06 with spin–orbit coupling, r²SCAN's mean masses were 8% off for the electrons of 12 semiconductors and 13% off for the holes of nine, which were mostly too light."}, "notes": ["The layers lie in the ab plane.", "A carrier's mass is the harmonic mean over directions.", "The distance to the next band is the least at one k-point, among the states within 0.1 eV of the edge.", "Coordinates of k are in the reciprocal axes of the conventional cell.", "The remaining notes are on the crystal's structure and ground state.", "The gap of a halide in r²SCAN is typically 25 to 35% too narrow, by our tests."], "caution": "The crystal's structure or ground state is in some doubt; see the notes after the results.", "structure": {"cell": {"a": 8.403, "b": 8.125, "c": 7.126, "beta": 115.85}, "sites": [["In", "2a", 0, 0, 0], ["In", "4b", 0.0186, 0.2328, 0.5339], ["Hf", "2a", 0.5447, 0, 0.1023], ["F", "2a", 0.018, 0, 0.3307], ["F", "2a", 0.4137, 0, 0.2831], ["F", "2a", 0.6963, 0, 0.9519], ["F", "4b", 0.197, 0.3234, 0.3047], ["F", "4b", 0.3905, 0.1781, 0.9299]], "relaxed_in": "r²SCAN", "starting_structure": "a calculated one from the Alexandria database"}, "values": {"electron_mass_mₑ": 0.92, "electron_masses_by_direction_mₑ": {"along b": 0.54, "at 6° from a": 1.0, "at 6° from the normal to the ab plane": 2.6}, "electron_mass_within_layers_mₑ": 0.7, "electron_density_of_states_mass_mₑ": 1.5, "effective_density_of_conduction_states_at_300_K_per_cm3": 4.6e+19, "conduction_bottom_at": "near k = (0.94, 0, −0.35)", "distance_to_the_next_conduction_band_eV": 0.47, "hole_mass_mₑ": 1.3, "hole_masses_by_direction_mₑ": {"along c": 0.62, "along b": 1.7, "normal to the bc plane": 15}, "hole_mass_within_layers_mₑ": 2.2, "hole_density_of_states_mass_mₑ": 3.8, "effective_density_of_valence_states_at_300_K_per_cm3": 1.9e+20, "valence_top_at": "zone-boundary point k = (0.5, 0.5, 0)", "distance_to_the_next_valence_band_eV": 0.29}, "ground_state": {"method": "r²SCAN", "program": "dft", "energy_above_hull_meV_per_atom": 56, "magnetic_order": "none"}, "notes_on_the_results": {"notes": ["The remaining notes are on the crystal's structure and ground state.", "The crystal's relaxation moved far from the starting structure."]}, "run_times": {"this_property": ["r²SCAN single point with band energies, 2 runs (11 atoms, 45 k-points): 7 s (bands at 1 k-point) and 19 s (bands at 72 k-points) on 4 vCPUs (AMD EPYC).", "r²SCAN single point with band energies, 4 runs (11 atoms, 45 k-points): from 19 s (bands at 251 k-points) to 28 s (bands at 320 k-points) on 16 vCPUs (AMD EPYC), summing to 91 s.", "BoltzTraP2, band interpolation and Boltzmann transport (11 atoms, 3 bands, 571 irreducible k-points): 8 s on 4 vCPUs (AMD EPYC).", "Together these used 27 vCPU-minutes."]}}